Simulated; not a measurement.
{"formula": "Ta2V3Mo4", "space_group": "C2/m", "property": "magnetic ground state among collinear orders", "method": {"name": "r²SCAN", "program": "dft", "known_error": "On metals of V to Ni other than oxides and halides in our tests, it told rightly whether a magnet has a net moment or is an antiferromagnet in 82 of 96, made strong magnets' net moments 14% too large on average, and gave moments to 13 of 22 that have no magnetic order. Its competing phases and elements may have used any of our builds. Put on one zero, their energies agreed within 0.13 meV per atom in nine of ten, but about one magnetic run in fifty ended in another state."}, "notes": ["The moments are spins alone, and a site's is that within a sphere whose radius is about 0.4 of its atom's shortest bond.", "A label such as V1 counts that element's sites, in the structure's order.", "The values with spin–orbit coupling rest on a further run, with no atom moved and the spins started along c. All the others leave it out.", "Plain r²SCAN's moments in the antiferromagnetic metals that we tested were about right where the measured ones are large, but 1 to 2 μB too high where those are about 2 μB or less. Plain r²SCAN also gives moments, small or large, to many metals that have no magnetic order."], "caution": "Some of these results are doubtful; see the notes after them.", "values": {"magnetic_order": "antiferromagnetic", "kind_of_order_is_decided_in_this_method": false, "net_moment_μB_per_formula_unit": 0.0, "site_moments_μB": {"V1": [0.41, -0.41]}, "with_spin_orbit": {"sizes_of_spin_moments_μB": {"V": {"from": 0.02, "to": 0.37}}}, "without_it_on_the_same_k_points": {"sizes_of_spin_moments_μB": {"V": {"from": 0.02, "to": 0.37}}}, "list_of_orders": [{"order": "the ground state's order (spins opposed in all of the V1–V1 pairs at 6.96 Å)", "energy_meV_per_magnetic_atom": -4.5}, {"order": "parallel spins (0.5 μB on V)", "energy_meV_per_magnetic_atom": 0}, {"order": "no moments", "energy_meV_per_magnetic_atom": 0.4}]}, "structure": {"cell": {"a": 9.386, "b": 4.47, "c": 8.034, "beta": 125}, "sites": [["Ta", "4i", 0.3344, 0, 0.9958], ["V", "2a", 0, 0, 0], ["V", "4i", 0.3336, 0, 0.3372], ["Mo", "4i", 0.0037, 0, 0.3376], ["Mo", "4i", 0.3322, 0, 0.6603]], "relaxed_in": "r²SCAN", "starting_structure": "a calculated one from the Alexandria database"}, "ground_state": {"method": "r²SCAN", "program": "dft", "energy_above_hull_meV_per_atom": 92}, "notes_on_the_results": {"notes": ["By their coarse meshes of k-points, the list's energies can be several meV off.", "The magnetic order is undecided, since the lowest states are too close to rank with confidence. The values are for one of them. Spins are parallel out to 5.20 Å, and opposed in all of the V1–V1 pairs at 6.95 Å and in all at 8.03 Å. The spins form alternating (001) layers, 6.6 Å apart. DFT often gives a metal weak moments that the real one lacks, so this one's may not be real.", "This is the lowest state found from seven collinear starts. The list's distances and energies, per magnetic atom, are from rougher runs with fewer k-points, on the structure relaxed from parallel spins. With the two compared states relaxed and with the full k-points, this state lies 1.5 meV per magnetic atom below the state without moments. The atoms that count as magnetic here are 1/3 of the V."]}}